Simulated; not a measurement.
{"formula": "Gd2RuO6", "space_group": "C2/c", "property": "vacancy", "of": {"defect": "Ru vacancy", "charge": 0}, "method": {"name": "r²SCAN supercell, relaxed in a fixed cell", "program": "dft", "known_error": "In 25 pure metals the vacancy's energy was 0.3 eV from the measured one on average and up to 1.1 eV off, and five vacancies other than O's in compounds with a gap were 0.2 to 1.1 eV too low; no alloy or metallic compound was checked, and of magnetic compounds only two oxides, whose O vacancies were 0.3 and 0.9 eV too high."}, "notes": ["It is in an antiferromagnetic supercell of 72 atoms that repeats every 10.0 Å.", "In the compound the chemical potential of Ru is at most its element's, and wherever it is lower, the vacancy costs less by as much.", "Only the neutral defect was calculated, though in a crystal with a gap a charged one may cost less.", "The remaining notes are on the crystal's structure and ground state.", "r²SCAN can choose the wrong magnetic order, or give one to a crystal that really has none."], "caution": "Some of these results are doubtful; see the notes after them.", "structure": {"cell": {"a": 16.333, "b": 11.218, "c": 5.443, "beta": 108.43}, "sites": [["Gd", "4e", 0, 0.1074, 0.25], ["Gd", "4e", 0, 0.6333, 0.25], ["Gd", "8f", 0.176, 0.1099, 0.8749], ["Ru", "8f", 0.1506, 0.3523, 0.45], ["O", "8f", 0.0738, 0.2362, 0.5872], ["O", "8f", 0.0782, 0.4646, 0.4865], ["O", "8f", 0.0929, 0.0184, 0.0716], ["O", "8f", 0.1066, 0.2797, 0.1425], ["O", "8f", 0.2298, 0.2964, 0.7378], ["O", "8f", 0.2313, 0.4476, 0.3702]], "relaxed_in": "r²SCAN", "starting_structure": "a guess, made by putting other elements into another crystal's structure, and relaxing or resizing it with learned potentials"}, "values": {"formation_energy_with_its_atom_put_in_its_element_eV": 7.21, "the_same_with_no_atom_moved_eV": 12.06, "element_as": "hcp Ru (space group P6_3/mmc)", "change_of_net_moment_muB": 2.0}, "ground_state": {"method": "r²SCAN", "program": "dft", "energy_above_hull_meV_per_atom": 15, "magnetic_order": "antiferromagnetic", "kind_of_order_is_decided_in_this_method": false}, "notes_on_the_results": {"notes": ["A magnetic order or a slight distortion makes its Ru atoms unlike, and this is the cheapest that was calculated.", "Relaxing moves the nearest atoms: 5 O by between 1.23 Å inwards and 0.56 Å outwards. That counts only the distance from the site, and the whole move is up to 1.90 Å. The distances that shorten by 0.4 Å or more, to under 3.6 Å, are 1 O–Ru from 2.98 to 1.87 Å, 1 O–O from 2.76 to 1.34 Å, 1 O–O from 2.93 to 1.35 Å, 1 Gd–O from 4.31 to 3.51 Å, 1 Gd–O from 4.44 to 3.52 Å, 1 O–O from 2.77 to 2.25 Å and 6 more, which may include new bonds.", "The crystal's gap in r²SCAN is 0.98 eV, and the vacancy leaves 1.0 empty states in it, about 0.5 eV above the valence band. Further empty levels lie down to about 0.2 eV under the conduction band.", "Many real oxides, nitrides and halides trap a hole on one or two anions beside a cation's vacancy, and a functional without exact exchange tends to spread it. So such a vacancy's empty levels may lie much deeper in the gap, and nothing here shows that it is a shallow acceptor.", "A learned potential (PET-OMat) gave DFT its first guesses. It also pushed the atoms around this vacancy to look for other minima, and the lowest that it reached in that way led DFT to the form that counts. Such a search can miss a still lower one. 20 further starting structures for DFT had a new bond or two between the vacancy's anions, or one anion moved into the empty site. Those gave no clearly lower form. Also relaxed: Ru from a starting structure with an anion in the empty site, 0.12 eV higher (its largest move is O's 1.92 Å and its shortest new contact is O–O at 1.33 Å); another Ru from a pushed guess, 0.13 eV higher (its largest move is O's 1.96 Å and its shortest new contact is O–O at 1.34 Å); Ru from a starting structure with an anion in the empty site, 0.16 eV higher (its largest move is O's 2.00 Å and its shortest new contact is O–O at 1.33 Å); another Ru from a starting structure with an anion in the empty site, 0.20 eV higher; another Ru from a starting structure with an anion in the empty site, 0.29 eV higher; Ru from a starting structure with an anion in the empty site, 0.32 eV higher; another Ru from a starting structure with bonded anions, 0.38 eV higher; Ru from a starting structure with bonded anions, 0.40 eV higher; another Ru from a starting structure with an anion in the empty site, 0.44 eV higher; another Ru from a starting structure with bonded anions, 0.52 eV higher; Ru from a starting structure with bonded anions, 0.53 eV higher; another Ru from a starting structure with bonded anions, 0.92 eV higher; and 12 more.", "The remaining notes are on the crystal's structure and ground state.", "The magnetic order is undecided, since the lowest states are too close to rank with confidence.", "Without a U, the gap in r²SCAN of a compound with moments on an open d shell can be several times too narrow.", "The ground state leaves out spin–orbit coupling, which is strong on Ru, and can change or remove the moments, and with them the order and any gap."]}, "run_times": {"this_property": ["The learned potential PET-OMat, relaxations of a supercell with a vacancy (71 atoms, 2 defect positions): 2.1 min on 16 vCPUs (AMD EPYC).", "r²SCAN relaxation in a fixed cell, 27 runs (12 k-points, spin-polarised): from 2.1 min (72 atoms, 7 steps) to 8.6 min (71 atoms, 27 steps) on 16 vCPUs (AMD EPYC), summing to 2.5 h.", "r²SCAN single point, 11 runs (spin-polarised): from 30 s (72 atoms, 12 k-points) to 4.1 min (71 atoms, 48 k-points) on 16 vCPUs (AMD EPYC), summing to 24 min.", "Together these used 47 vCPU-hours.", "Its runs, timed or not, include those on the perfect crystal, but not any shared ones behind its element's energy."]}}